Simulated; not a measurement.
{"formula": "MnNb(PO4)2", "space_group": "P2_1/m", "property": "Bader charges", "method": {"name": "r²SCAN+U (U = 1.7 eV on Mn), with Bader's analysis of the density", "program": "our DFT code", "known_error": "In our tests on over 100 crystals, our DFT code's and VASP's mean charges of an element differed by 0.01 e in the median, and by about 0.3 e at most, in perchlorates, where our DFT code's match a calculation with all the electrons."}, "notes": ["Sites are numbered by element in the order of the structure's list, and are given only where an element's atoms differ by 0.05 e or more.", "A Bader charge is not an oxidation state: in a salt it's usually smaller, and in an alloy it also counts how the atoms share the space.", "Our own script averages the atoms' charges, and gives any maximum of the density on a bond between two like atoms of a non-metal or metalloid to those atoms.", "The remaining notes are on the crystal's structure and ground state.", "r²SCAN+U can choose the wrong magnetic order, or give one to a crystal that really has none."], "caution": "The crystal's structure or ground state is in some doubt; see the notes after the results.", "values": {"mean_charges_e": {"Mn": 1.62, "Nb": 2.58, "P": 3.87, "O": -1.49}, "charges_of_unlike_sites_e": {"O1": -1.48, "O2": -1.54, "O3": -1.48, "O4": -1.54, "O5": -1.49, "O6": -1.46}, "mean_basin_volumes_Å3": {"Mn": 10.8, "Nb": 11.0, "P": 2.8, "O": 15.2}}, "structure": {"cell": {"a": 4.927, "b": 6.048, "c": 10.001, "beta": 92.26}, "sites": [["Mn", "2e", 0.0801, 0.25, 0.2187], ["Nb", "2e", 0.4176, 0.25, 0.7151], ["P", "2e", 0.6043, 0.25, 0.4144], ["P", "2e", 0.8593, 0.25, 0.9041], ["O", "2e", 0.1587, 0.25, 0.8682], ["O", "2e", 0.3008, 0.25, 0.3964], ["O", "2e", 0.6923, 0.25, 0.5628], ["O", "2e", 0.8318, 0.25, 0.0524], ["O", "4f", 0.2943, 0.5544, 0.1691], ["O", "4f", 0.2652, 0.5471, 0.6576]], "relaxed_in": "r²SCAN+U (U = 1.7 eV on Mn)", "starting_structure": "a calculated one from the Materials Project"}, "ground_state": {"method": "r²SCAN+U", "program": "our DFT code", "energy_above_hull_meV_per_atom": 86, "magnetic_order": "ferrimagnetic", "kind_of_order_is_decided_in_this_method": false}, "notes_on_the_results": {"notes": ["The remaining notes are on the crystal's structure and ground state.", "The magnetic order is undecided, since the lowest states are too close to rank with confidence.", "The crystal has moments on Nb, which has no U, and in our tests on such compounds the gap in r²SCAN+U was typically a third of HSE06's."]}, "run_times": {"this_property": ["Our DFT code, r²SCAN+U single point with Bader charges (24 atoms, 120 k-points, spin-polarised): 39 s on 16 vCPUs (AMD EPYC)."]}}